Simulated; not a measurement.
{"formula": "Mg3FeO4", "space_group": "P2_1/m", "property": "magnetic ordering temperature, exchange couplings and magnons", "method": {"name": "r²SCAN+U (U = 2.5 eV on Fe) fit to collinear orders' energies, with a classical Monte Carlo", "program": "The DFT code and UppASD 6.0.2", "known_error": "On oxides and fluorides with a U it was mostly too low, and came within a quarter of the measured ordering temperature for 7 of 9 in our first test but only 1 of 11 in a second, where it gave 0.1 to 2 times the measured one, and it was far too high for a ferromagnetic iodide."}, "notes": ["These values belong to the calculated collinear order, which may well not be the real one, and another order would have others.", "The couplings are from the energies of collinear orders, with the relaxed crystal held. 12 runs were made, in cells of up to 64 atoms. The k-meshes have 16 to 32 points.", "The model leaves out anisotropy, which can hold a collinear order against a small gain.", "The Curie–Weiss temperature is much rougher than an ordering temperature, and can have the wrong sign where couplings compete.", "A coupling's neighbours are the number of such pairs that an atom of its first site has, on average.", "With the same couplings, quantum spins S would have mean-field and Curie–Weiss temperatures (S + 1)/S times as large as these classical ones.", "With a U the couplings and magnons may still be too strong. Classical spins order too low, which can hide that in the temperature.", "The remaining notes are on the crystal's structure and ground state.", "The crystal's structure is within 0.1 Å of space group C2/m.", "In our tests on oxides, the gap in r²SCAN with a U missed measured ones by 0.5 eV on average, and was about as often too wide as too narrow.", "r²SCAN+U can choose the wrong magnetic order, or give one to a crystal that really has none.", "With a U, an order of the d orbitals can distort a crystal far more than it really does."], "caution": "Some of these results are doubtful; see the notes after them.", "values": {"neel_temperature_K": null, "mean_field_temperature_K": null, "curie_weiss_temperature_K": -62, "model_keeps_the_order": false, "magnon_bandwidth_meV": null, "mean_spins_with_what_they_induce_μB": {"Fe": 4.0}, "chief_couplings": [{"pair": "Fe–Fe", "distance_Å": 2.96, "neighbours": 2, "spins": "opposed", "J_meV": -5.25}, {"pair": "Fe–Fe", "distance_Å": 3.01, "neighbours": 2, "spins": "parallel", "J_meV": -2.92}, {"pair": "Fe–Fe", "distance_Å": 3.01, "neighbours": 2, "spins": "parallel", "J_meV": 0.64}, {"pair": "Fe–Fe", "distance_Å": 5.15, "neighbours": 2, "spins": "opposed", "J_meV": -0.05}, {"pair": "Fe–Fe", "distance_Å": 5.97, "neighbours": 4, "spins": "opposed", "J_meV": -0.19}]}, "structure": {"cell": {"a": 5.155, "b": 3.009, "c": 10.059, "beta": 101.44}, "sites": [["Mg", "2e", 0.0096, 0.25, 0.2461], ["Mg", "2e", 0.2498, 0.25, 0.0001], ["Mg", "2e", 0.4898, 0.25, 0.7544], ["Fe", "2e", 0.7477, 0.25, 0.5002], ["O", "2e", 0.1073, 0.25, 0.6338], ["O", "2e", 0.3923, 0.25, 0.3652], ["O", "2e", 0.6304, 0.25, 0.1228], ["O", "2e", 0.8697, 0.25, 0.8771]], "relaxed_in": "r²SCAN+U (U = 2.5 eV on Fe)", "starting_structure": "a calculated one from the Materials Project"}, "ground_state": {"method": "r²SCAN+U", "program": "dft", "energy_above_hull_meV_per_atom": 12, "magnetic_order": "antiferromagnetic"}, "notes_on_the_results": {"notes": ["They are fitted to E = −Σ J e·e over pairs of unit vectors, so a positive J favours parallel spins. There are 6 couplings, out to 10.0 Å, which take in those of longer bonds. Of the couplings, 1 is too small to tell from none, and taken as none. The fit has no separate term for 3 bonds within that reach. The fit misses the energies by 0.00 meV per spin, where those energies span 16 meV per spin. One of the orders lies 5.0 meV per spin below the calculated order.", "All of one atom's couplings add up to: Fe +6.80 meV. In such a sum each counts as positive where it favours this order. In the model, parallel spins lie 11 meV per spin above this order, with the structure held.", "Cooled in UppASD, the model ends in a spiral or canted state, 5.0 meV per spin below this order. That gain is 59.5% of the cooled state's energy. In that state the Fe–Fe pairs at 3.01 Å that are parallel in this order have a mean cosine of 0.00, and the Fe–Fe pairs at 5.97 Å that are opposed in this order have a mean cosine of +1.00.", "In a classical Monte Carlo (UppASD) the cooled state orders at 25 K, against 65 K in mean field. Since that state isn't the collinear order that was calculated, neither of its temperatures is given as a value. In one direction its order has next to no stiffness, since its layers or chains are hardly coupled or since couplings cancel, and a lone layer or chain of such spins never quite orders. So the Monte Carlo's figure is only an estimate: the temperature at which the order spreads across the finite sample that was simulated, or across one of its layers. Whether and where the real crystal orders would depend on its anisotropy and on quantum fluctuations, which are left out.", "The remaining notes are on the crystal's structure and ground state.", "The crystal's relaxation began in space group C2/m with 8 atoms in the primitive cell, and didn't keep that symmetry.", "The lowest calculated mixture of competing phases rests on the fitted energy of Fe, with which that metal's compounds are usually off by 0.1 eV for each of its atoms, and seldom by over 0.3. Alloys and other metal-rich compounds of Fe are left out in r²SCAN+U, and one of them might lower the mixture."]}, "run_times": {"this_property": ["r²SCAN+U single point, 12 runs (spin-polarised): from 21 s (32 atoms, 32 k-points) to 2.2 min (64 atoms, 16 k-points) on 16 vCPUs (AMD EPYC), summing to 13 min.", "UppASD, classical Heisenberg Monte Carlo temperature scan with the model's ground state (4 spins and 24 couplings per cell, supercells of some thousands of spins): 92 s on 16 vCPUs (AMD EPYC).", "Together these used 3.9 vCPU-hours."]}}